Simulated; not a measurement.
{"formula": "Hf4InC2Bi", "space_group": "P-6m2", "property": "relaxed structure and formation energy", "method": {"name": "r²SCAN", "program": "dft", "known_error": "On alloys and other crystals with few anions or none in our tests, it missed measured formation enthalpies by 0.05 eV per atom and volumes by 1.5% on average. Its competing phases and elements may have used any of our builds. Put on one zero, their energies agreed within 0.13 meV per atom in nine of ten, but about one magnetic run in fifty ended in another state."}, "notes": ["A learned potential took the relaxation's first steps, and DFT finished it. No distortion of lower symmetry was looked for, except any that an order of spins or orbitals brings, so the crystal may be unstable against one.", "The values with spin–orbit coupling rest on a further run, with no atom moved. All the others leave it out.", "The hull is built from a list of measured and predicted phases of these elements, in the same method. Most of those were relaxed by a learned potential and then loosely by DFT, which in a few left the potential's cell as it was.", "In our tests the cohesive energies of 22 transition metals missed by 0.4 eV per atom on average, and a compound carries its elements' errors in proportion.", "Without spin–orbit coupling, which lowers free atoms of Tl, Pb, Bi and Po, the cohesive energy is too high.", "The states at the Fermi level are averaged over about 0.1 eV.", "A label such as Hf1 counts that element's sites, in the structure's order.", "Our list of phases has no other structure of this formula, so none was compared."], "structure": {"cell": {"a": 3.371, "c": 14.504}, "sites": [["Hf", "2g", 0, 0, 0.3344], ["Hf", "2h", "1/3", "2/3", 0.1693], ["In", "1a", 0, 0, 0], ["C", "2i", "2/3", "1/3", 0.2523], ["Bi", "1d", "1/3", "2/3", 0.5]], "relaxed_in": "r²SCAN", "before_relaxation": {"source": "a calculated one from the Open Quantum Materials Database", "space_group": "P-6m2", "cell": {"a": 3.373, "c": 14.644}, "sites": [["Hf", "2g", 0, 0, 0.3325], ["Hf", "2h", "1/3", "2/3", 0.1687], ["In", "1a", 0, 0, 0], ["C", "2i", "2/3", "1/3", 0.2509], ["Bi", "1d", "1/3", "2/3", 0.5]]}}, "values": {"formation_energy_eV_per_atom": -0.73, "energy_above_hull_meV_per_atom": 34, "cohesive_energy_eV_per_atom": 6.4, "band_gap_eV": 0.0, "states_at_fermi_level_per_eV_per_atom": 0.24, "unenhanced_sommerfeld_coefficient_mJ_per_K2_per_mol_of_atoms": 0.57, "density_g_per_cm3": 12.35, "volume_Å3_per_atom": 17.84, "magnetic_order": "none", "formation_energy_with_spin_orbit_eV_per_atom": -0.723, "band_gap_with_spin_orbit_eV": 0.0, "states_at_fermi_level_with_spin_orbit_per_eV_per_atom": 0.26, "dimensions_of_bonding": 3, "is_polar": false, "nearest_neighbours_Å": {"Hf–C": 2.28, "Hf–Bi": 3.09, "Hf–In": 3.13}, "neighbours": {"Hf1": "3 C at 2.28 Å, 9 Hf (3 at 3.09 and 6 at 3.37 Å) and 3 Bi at 3.09 Å", "Hf2": "3 C at 2.29 Å, 9 Hf (3 at 3.09 and 6 at 3.37 Å) and 3 In at 3.13 Å", "In": "6 Hf at 3.13 Å and 6 In at 3.37 Å [anticuboctahedron]", "C": "6 Hf (3 at 2.28 and 3 at 2.29 Å) [CHf₆ octahedron, angles 85 to 95°]", "Bi": "6 Hf at 3.09 Å and 6 Bi at 3.37 Å [anticuboctahedron]"}, "lowest_mixture_of_other_formulas": [{"formula": "Hf3InC2", "space_group": "P6_3/mmc", "share_of_atoms": 0.75, "formation_energy_eV_per_atom": -0.935, "structure_is_from": "Alexandria"}, {"formula": "HfBi", "space_group": "Cmcm", "share_of_atoms": 0.25, "formation_energy_eV_per_atom": -0.25, "structure_is_from": "the Materials Project"}], "energy_above_that_mixture_meV_per_atom": 34}, "notes_on_the_results": {"notes": ["Through its 3 C, each Hf shares edges with 3 Hf, and corners with 9 Hf (Hf–C–Hf 95 to 180°). That count leaves out In and Bi.", "The formation energy is relative to hcp Hf, tetragonal In, graphite and rhombohedral Bi.", "No lower state came from starting with parallel spins.", "Its electrons could fill whole bands, but these overlap the next by at least 1.70 eV."]}, "run_times": {"relaxation_and_ground_state": ["The learned potential PET-MAD, first guess at the structure, which DFT may not use (8 atoms): 10 s on 4 vCPUs (Intel Xeon).", "r²SCAN single point, 5 runs (8 atoms): from 13 s (363 k-points, light settings) to 28 s (900 k-points) on 4 vCPUs, summing to 1.7 min.", "r²SCAN relaxation (8 atoms, 363 k-points, 5 steps): 41 s on 4 vCPUs (Intel Xeon).", "r²SCAN single point with band energies (8 atoms, 432 k-points, bands at 144 k-points): 40 s on 4 vCPUs (AMD EPYC).", "r²SCAN single point with density of states (8 atoms, 162 k-points, 1,296-point k-mesh for the density of states): 28 s on 4 vCPUs (AMD EPYC).", "r²SCAN+SOC single point with density of states (8 atoms, 162 k-points, 1,296-point k-mesh for the density of states): 25 s on 16 vCPUs (AMD EPYC).", "Together these used 21 vCPU-minutes."]}}